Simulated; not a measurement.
{"formula": "AuSbAs2", "space_group": "C2/m", "property": "orbital make-up of the electronic states", "method": {"name": "r²SCAN, with Löwdin's projections of the states", "program": "our DFT code", "known_error": "In our tests on 61 crystals, our DFT code and VASP agreed within 0.05 eV on a centre and 1 point on a share nine times in ten, but another choice of orbitals often changes a share by 10 to 60% of itself, and typically moves a centre by 0.1 eV, or by 0.3 for an early metal's d and 0.7 for a metal's p."}, "notes": ["Our DFT code projects the states on free atoms' orbitals, made orthogonal by Löwdin's method, and our own script averages over energy, so counts and shares are approximate.", "A shell's centre is the mean energy of the middle 80% of its filled states, over all its element's atoms, and its marks are the means around their 10% and 90% points. Its count includes its share of the bonds, so a formally empty shell has one too.", "Energies are from the Fermi level, and states are counted down to −12 eV, or −17 for Sb 5s, Sb 5p, As 4s and As 4p. A shell may have gaps between its marks, so its centre is a mean and needn't be a level. Weight in a distant band can pull a mark far out, and the centre too.", "Densities of states are of both spins, and are converged to about 5%, except beside narrow peaks and in dips. Those at the Fermi level are averaged over about 0.1 eV, so beside a steep edge they take in its tail.", "The rest of the states lies in shells that aren't named, such as most elements' outer s, or in no orbital, as between the atoms. Most metals' empty p shells aren't projected on, so their neighbours' counts and shares take in part of that weight.", "These states are calculated without spin–orbit coupling, which would split Au 5d and Sb 5p."], "structure": {"cell": {"a": 11.829, "b": 3.642, "c": 4.488, "beta": 111.18}, "sites": [["Au", "2a", 0, 0, 0], ["Sb", "2d", 0, 0.5, 0.5], ["As", "4i", 0.2382, 0, 0.1718]], "relaxed_in": "r²SCAN", "starting_structure": "a calculated one from the Alexandria database"}, "values": {"filled_shells": {"Au 5d": {"electrons_per_atom": 9.6, "centre_eV": -4.99, "lower_mark_eV": -6.1, "upper_mark_eV": -3.4}, "Sb 5s": {"electrons_per_atom": 1.8, "centre_eV": -9.23, "lower_mark_eV": -11.4, "upper_mark_eV": -3.0}, "Sb 5p": {"electrons_per_atom": 3.2, "centre_eV": -3.52, "lower_mark_eV": -7.2, "upper_mark_eV": -0.6}, "As 4s": {"electrons_per_atom": 1.8, "centre_eV": -11.14, "lower_mark_eV": -14.2, "upper_mark_eV": -4.9}, "As 4p": {"electrons_per_atom": 3.3, "centre_eV": -3.94, "lower_mark_eV": -9.0, "upper_mark_eV": -1.4}}, "states_at_the_fermi_level_per_eV_per_atom": 0.28, "mean_states_per_eV_per_atom_in_ranges_from_the_fermi_level": {"−1.5 to 0 eV": 0.34, "−0.3 to 0 eV": 0.29, "0 to 0.3 eV": 0.28, "0 to 1.5 eV": 0.38}, "shares_at_the_fermi_level_percent": {"Sb 5p": 43, "As 4p": 29, "Au 5d": 11, "As 4s": 5, "Sb 5s": 4, "the rest": 8}, "states_at_the_fermi_level_per_eV_per_atom_of_its_element": {"Au 5d": 0.12, "Sb 5s": 0.04, "Sb 5p": 0.48, "As 4s": 0.03, "As 4p": 0.16}}, "ground_state": {"method": "r²SCAN", "program": "our DFT code", "energy_above_hull_meV_per_atom": 34, "magnetic_order": "none"}, "notes_on_the_results": {"notes": ["Within 1.5 eV of the Fermi level the density of states, per eV and atom and averaged over about 0.1 eV, is highest (0.57) at +1.45 eV. Within 1.5 eV of the Fermi level it is lowest (0.28) at +0.10 eV."]}, "run_times": {"this_property": ["Our DFT code, r²SCAN single point with density of states (4 atoms, 900 k-points, 5,776-point k-mesh for the density of states): 26 s on 16 vCPUs (AMD EPYC)."]}}